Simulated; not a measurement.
{"formula": "NaCmSe2", "space_group": "R-3m", "property": "relaxed structure and formation energy", "method": {"name": "r²SCAN+rVV10", "program": "dft", "known_error": "On compounds of Pa to Cm in our tests, with or without rVV10, it missed over 50 measured formation enthalpies by 0.07 to 0.08 eV per atom and 147 volumes by 2.2% on average."}, "notes": ["DFT took every step of the relaxation. No distortion of lower symmetry was looked for, except any that an order of spins or orbitals brings, so the crystal may be unstable against one.", "The values with spin–orbit coupling rest on a further run, with no atom moved and the spins started along c. All the others leave it out. With Pa to Cm we haven't tested the coupling's effect on the formation energy against measurement, and it can differ much between functionals and between programs.", "The hull is built from a list of measured and predicted phases of these elements, in the same method. Most of those were relaxed by a learned potential and then loosely by DFT, which in a few left the potential's cell as it was.", "In our tests the cohesive energies of Th to Cm missed by up to 1 eV per atom.", "The density takes Cm's mass number as 247.", "Nearly all the compounds of Cm from which the hull is built are copies of like elements' compounds, so a missing competing phase is likelier than usual.", "Curium has no stable isotope, so this crystal is radioactive.", "Its gap is called direct or indirect in the zone of the magnetic cell, which is twice as large as the crystal's primitive cell and folds its bands.", "The gap in r²SCAN+rVV10 is typically 20 to 30% too narrow, by our tests.", "With spin–orbit coupling a gap in r²SCAN+rVV10 is usually too narrow, so it needn't be nearer the real one than the gap without.", "r²SCAN+rVV10 can choose the wrong magnetic order, or give one to a crystal that really has none."], "structure": {"cell": {"a": 4.195, "c": 20.612}, "sites": [["Na", "3a", 0, 0, 0], ["Cm", "3b", 0, 0, 0.5], ["Se", "6c", 0, 0, 0.2458]], "relaxed_in": "r²SCAN+rVV10", "before_relaxation": {"source": "a guess, made by putting other elements into another crystal's structure, with its cell estimated from like compounds, by learned potentials and a fit to DFT's volumes", "space_group": "R-3m", "cell": {"a": 4.205, "c": 20.784}, "sites": [["Na", "3a", 0, 0, 0], ["Cm", "3b", 0, 0, 0.5], ["Se", "6c", 0, 0, 0.2447]]}}, "values": {"formation_energy_eV_per_atom": -1.878, "energy_above_hull_meV_per_atom": 0, "cohesive_energy_eV_per_atom": 4.55, "band_gap_eV": 2.18, "gap_is_direct": true, "least_direct_gap_eV": 2.18, "density_g_per_cm3": 6.79, "volume_Å3_per_atom": 26.18, "magnetic_order": "antiferromagnetic", "kind_of_order_is_decided_in_this_method": true, "net_moment_μB_per_formula_unit": 0.0, "formation_energy_with_spin_orbit_eV_per_atom": -1.862, "band_gap_with_spin_orbit_eV": 1.96, "dimensions_of_bonding": 3, "is_polar": false, "nearest_neighbours_Å": {"Cm–Se": 2.92, "Na–Se": 3.02}, "neighbours": {"Na": "6 Se at 3.02 Å [NaSe₆ octahedron]", "Cm": "6 Se at 2.92 Å [CmSe₆ octahedron]", "Se": "3 Cm at 2.92 Å and 3 Na at 3.02 Å"}, "lowest_mixture_of_other_formulas": [{"formula": "NaCm5Se8", "space_group": "I-4", "share_of_atoms": 0.7, "formation_energy_eV_per_atom": -2.008, "structure_is_by_analogy": true}, {"formula": "Na2Se", "space_group": "Fm-3m", "share_of_atoms": 0.3, "formation_energy_eV_per_atom": -1.253, "structure_is_from": "the Materials Project"}], "energy_above_that_mixture_meV_per_atom": -96}, "notes_on_the_results": {"notes": ["Through its 6 Se, Na shares edges with 6 Na and 6 Cm, and corners with 6 Cm. Through its 6 Se, Cm shares edges with 6 Na and 6 Cm, and corners with 6 Na.", "The formation energy is relative to bcc Na, antiferromagnetic distorted double hcp Cm and trigonal Se.", "Another structure of this formula, one built by analogy with a form of LiSmSe₂, in space group I4_1/amd, lies 18 meV per atom above the crystal.", "The relaxed crystal is itself among the listed phases, one built by analogy with a form of NaSmSe₂."]}, "run_times": {"relaxation_and_ground_state": ["r²SCAN+rVV10 single point, 7 runs (spin-polarised): from 14 s (4 atoms, 108 k-points, light settings) to 42 s (4 atoms, 392 k-points) on 4 vCPUs (Intel Xeon), summing to 2.6 min.", "r²SCAN+rVV10 single point, 2 runs (spin-polarised): 8 s (16 atoms, 32 k-points, light settings) and 22 s (8 atoms, 196 k-points) on 16 vCPUs.", "r²SCAN+rVV10 relaxation (4 atoms, 108 k-points, spin-polarised, 5 steps): 97 s on 4 vCPUs (Intel Xeon).", "r²SCAN+rVV10 single point with band energies, 2 runs (8 atoms, 196 k-points, spin-polarised): 22 s (bands at 10 k-points) and 39 s (bands at 114 k-points) on 16 vCPUs (Intel Xeon).", "r²SCAN+rVV10 single point with band energies (8 atoms, 32 k-points, bands at 12 k-points, spin-polarised): 38 s on 4 vCPUs (Intel Xeon).", "r²SCAN+rVV10+SOC single point with band energies, 2 runs (8 atoms, 32 k-points): 64 s (bands at 12 k-points) and 3.4 min (with a search for the band edges over many further k-points) on 16 vCPUs (Intel Xeon).", "Together these used 1.9 vCPU-hours."]}}